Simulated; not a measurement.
{"formula": "Mg2TiIr3", "space_group": "Cmmm", "property": "plasma frequency and Fermi velocity", "method": {"name": "r²SCAN", "program": "The DFT code and BoltzTraP2 26.3.1", "known_error": "In our tests on 28 metals, its plasma frequencies missed the measured ones by 13% in the median and were mostly too high, most of all in the magnets Fe and FeSn, at 1.7 and 2.6 times the measured."}, "notes": ["BoltzTraP2 interpolated the bands from 1296 irreducible k-points. The sums over the Fermi surface are at 300 K, without spin–orbit coupling. The plasma frequency is Drude's, unscreened. All electrons are taken to have one mean free path λ, which isn't calculated. Correlations that make electrons heavier are left out."], "structure": {"cell": {"a": 4.36, "b": 13.061, "c": 6.177}, "sites": [["Mg", "2a", 0, 0, 0], ["Mg", "2d", 0, 0, 0.5], ["Mg", "4i", 0, 0.3331, 0], ["Ti", "4j", 0, 0.3366, 0.5], ["Ir", "4l", 0, 0.5, 0.2537], ["Ir", "8n", 0, 0.1692, 0.2585]], "relaxed_in": "r²SCAN", "starting_structure": "a calculated one from the Alexandria database"}, "values": {"plasma_frequency_eV": 5.53, "rms_fermi_velocity_1e5_m_per_s": 8.16, "resistivity_times_mean_free_path_1e-16_ohm_m2": 13.8, "lowest_plasma_frequency_eV": 5.25, "highest_plasma_frequency_eV": 5.73, "resistivity_times_mean_free_path_along_best_axis_1e-16_ohm_m2": 13.3, "resistivity_times_mean_free_path_along_worst_axis_1e-16_ohm_m2": 14.2}, "ground_state": {"method": "r²SCAN", "program": "dft", "energy_above_hull_meV_per_atom": 0, "magnetic_order": "none"}, "notes_on_the_results": {"notes": ["The plasma frequency is 5.73 eV along a, 5.61 along b and 5.25 along c, with a root mean square of 5.53. On their own k-mesh, these sums have 0.26 states per eV and atom at the Fermi level.", "The resistivity times λ is 13.3 × 10⁻¹⁶ Ω m² along a, 14.0 along b and 14.2 along c, with a harmonic mean of 13.8."]}, "run_times": {"this_property": ["r²SCAN single point with band energies, 8 runs (12 atoms, 270 k-points): from 10 s (bands at 88 k-points) to 20 s (bands at 648 k-points) on 16 vCPUs (AMD EPYC), summing to 2.2 min.", "BoltzTraP2, band interpolation and Boltzmann transport, 4 runs (12 atoms, 6 bands): from 11 s (88 irreducible k-points) to 15 s (1,296 irreducible k-points) on 4 vCPUs (AMD EPYC), summing to 49 s.", "Together these used 38 vCPU-minutes."]}}